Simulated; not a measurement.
{"formula": "Sr2FeAuO6", "space_group": "C2/m", "property": "refractive index and optical absorption", "method": {"name": "r²SCAN+U by independent particles, moved to HSE06's gap, without excitons, local fields, phonons or spin–orbit coupling", "program": "dft", "known_error": "We have no test on magnets, and in our tests on 54 other crystals with direct gaps over 1.2 eV, it missed the refractive index measured below the gap by 3% on average."}, "notes": ["In a magnet one shift for all transitions is crude, and those within an ion's own shell, which colour many such crystals, are missing. If p, d or f levels of Au form a band edge, spin–orbit coupling mixes them, which can brighten a weak or forbidden transition, though not one that parity forbids.", "The onsets share the error of HSE06's gap. In our tests on 44 magnetic insulators of 3d metals, HSE06 missed the measured gap, mostly an edge of absorption, by 0.7 eV on average, and was usually too wide.", "The remaining notes are on the crystal's structure and ground state.", "In our tests on oxides, the gap in r²SCAN with a U missed measured ones by 0.5 eV on average, and was about as often too wide as too narrow.", "r²SCAN+U can choose the wrong magnetic order, or give one to a crystal that really has none."], "structure": {"cell": {"a": 9.668, "b": 5.559, "c": 5.653, "beta": 125.79}, "sites": [["Sr", "4i", 0.2501, 0, 0.7536], ["Fe", "2a", 0, 0, 0], ["Au", "2d", 0, 0.5, 0.5], ["O", "4i", 0.2474, 0, 0.3094], ["O", "8j", 0.0341, 0.2484, 0.7862]], "relaxed_in": "r²SCAN+U (U = 2.5 eV on Fe)", "starting_structure": "a calculated one from the Alexandria database"}, "values": {"refractive_index_at_long_wavelengths": 2.76, "electronic_permittivity": 7.6, "refractive_index_at_589_nm": 3.28, "refractive_index_at_589_nm_by_polarisation": {"at 25° from a": 3.23, "along b": 3.27, "at 10° from c": 3.33}, "birefringence_at_long_wavelengths": 0.048, "birefringence_at_589_nm": 0.095, "abbe_number": null, "onset_of_direct_absorption_at_1_per_μm_eV": 2.31, "onset_above_band_gap_eV": 0.28, "onset_of_direct_absorption_at_10_per_μm_eV": 2.56, "direct_absorption_at_589_nm_per_μm": 0, "efficiency_of_an_ideal_solar_cell_0.5_μm_thick_by_direct_absorption_percent": 14.2}, "ground_state": {"method": "r²SCAN+U", "program": "dft", "energy_above_hull_meV_per_atom": 73, "magnetic_order": "antiferromagnetic"}, "notes_on_the_results": {"notes": ["Every transition is moved up by 1.04 eV, which makes the least direct gap 2.20 eV, as in HSE06. The band gap in HSE06 is 2.03 eV, and without phonons nothing is absorbed between the two.", "The transition across r²SCAN+U's least direct gap is forbidden or nearly so: its Kane energy 2|p|²/m is under 0.01 eV. No transition at that point up to 3.0 eV higher has a mean Kane energy of 1 eV.", "The polarisations' onsets lie close together: their spread, from where one reaches 1 per μm to where all do, is 0.04 eV.", "Up to 9 eV, the mean ε₂, smoothed, has a peak of 14 at 3.2 eV.", "The mean index rises by 0.7867 from 656 to 486 nm, for an Abbe number of 2.9, which doesn't count, since the crystal absorbs at or near those wavelengths.", "Sunlight (AM1.5G) offers 14.0 mA/cm² above the band gap of 2.03 eV, of which a film 500 nm thick on a mirror, with no reflection at its front, absorbs 9.0 by direct transitions. With only the radiative loss of a perfect absorber with that gap, a film's efficiency would be 14.2%.", "The remaining notes are on the crystal's structure and ground state.", "The crystal's relaxation began in space group R-3 with 10 atoms in the primitive cell, and didn't keep that symmetry."]}, "run_times": {"this_property": ["HSE06 single point with band energies (20 atoms, 32 k-points, bands at 3 k-points, spin-polarised): 73 s on 16 vCPUs (AMD EPYC).", "r²SCAN+U single point with independent-particle optics, 2 runs (20 atoms, 168 k-points, spin-polarised): 69 s (1 k-point for the optics, 56 empty bands) and 29 min (86 empty bands) on 16 vCPUs (AMD EPYC).", "Together these used 8.2 vCPU-hours."]}}